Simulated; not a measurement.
{"formula": "La3IrAl3Si2", "space_group": "P-62m", "property": "relaxed structure and formation energy", "method": {"name": "r²SCAN", "program": "dft", "known_error": "On alloys and other crystals with few anions or none in our tests, it missed measured formation enthalpies by 0.05 eV per atom and volumes by 1.5% on average. Its competing phases and elements may have used any of our builds. Put on one zero, their energies agreed within 0.13 meV per atom in nine of ten, but about one magnetic run in fifty ended in another state."}, "notes": ["A learned potential took the relaxation's first steps, and DFT finished it. No distortion of lower symmetry was looked for, except any that an order of spins or orbitals brings, so the crystal may be unstable against one.", "The values with spin–orbit coupling rest on a further run, with no atom moved. All the others leave it out.", "The hull is built from a list of measured and predicted phases of these elements, in the same method. Most of those were relaxed by a learned potential and then loosely by DFT, which in a few left the potential's cell as it was.", "In our tests the cohesive energies of 22 transition metals missed by 0.4 eV per atom on average, and a compound carries its elements' errors in proportion.", "The states at the Fermi level are averaged over about 0.1 eV.", "The formation energy is relative to double hcp La, fcc Ir, fcc Al and diamond Si.", "Our list of phases has no other structure of this formula, so none was compared."], "values": {"formation_energy_eV_per_atom": -0.791, "energy_above_hull_meV_per_atom": 46, "cohesive_energy_eV_per_atom": 5.13, "band_gap_eV": 0.0, "states_at_fermi_level_per_eV_per_atom": 0.3, "unenhanced_sommerfeld_coefficient_mJ_per_K2_per_mol_of_atoms": 0.7, "density_g_per_cm3": 6.21, "volume_Å3_per_atom": 22.15, "magnetic_order": "none", "formation_energy_with_spin_orbit_eV_per_atom": -0.791, "band_gap_with_spin_orbit_eV": 0.0, "states_at_fermi_level_with_spin_orbit_per_eV_per_atom": 0.29, "dimensions_of_bonding": 3, "is_polar": false, "nearest_neighbours_Å": {"Ir–Al": 2.71, "Al–Si": 2.92, "La–Ir": 3.0}, "neighbours": {"La": "1 Ir at 3.00 Å, 4 Si at 3.09 Å, 6 Al (4 at 3.40 and 2 at 3.44 Å) and 4 La at 3.79 Å", "Ir": "6 Al at 2.71 Å and 3 La at 3.00 Å", "Al": "2 Ir at 2.71 Å, 2 Al at 2.76 Å, 2 Si at 2.92 Å and 6 La (4 at 3.40 and 2 at 3.44 Å)", "Si": "3 Al at 2.92 Å and 6 La at 3.09 Å"}, "lowest_mixture_of_other_formulas": [{"formula": "La2Ir3Al9", "space_group": "Cmcm", "share_of_atoms": 0.518, "formation_energy_eV_per_atom": -0.887, "structure_is_from": "the Materials Project"}, {"formula": "La4Si3", "space_group": "I-43d", "share_of_atoms": 0.259, "formation_energy_eV_per_atom": -0.762, "structure_is_by_analogy": true}, {"formula": "LaSi", "space_group": "Cmcm", "share_of_atoms": 0.222, "formation_energy_eV_per_atom": -0.809, "structure_is_from": "the Materials Project"}], "energy_above_that_mixture_meV_per_atom": 46}, "structure": {"cell": {"a": 7.255, "c": 4.374}, "sites": [["La", "3f", 0.4135, 0, 0], ["Ir", "1a", 0, 0, 0], ["Al", "3g", 0.7805, 0, 0.5], ["Si", "2d", "1/3", "2/3", 0.5]], "relaxed_in": "r²SCAN", "before_relaxation": {"source": "a calculated one from the Alexandria database", "space_group": "P-62m", "cell": {"a": 7.242, "c": 4.367}, "sites": [["La", "3f", 0.4134, 0, 0], ["Ir", "1a", 0, 0, 0], ["Al", "3g", 0.7771, 0, 0.5], ["Si", "2d", "1/3", "2/3", 0.5]]}}, "notes_on_the_results": {"notes": ["No lower state came from starting with parallel spins."]}, "run_times": {"relaxation_and_ground_state": ["The learned potential PET-MAD, first guess at the structure, which DFT may not use (9 atoms): 15 s on 4 vCPUs (AMD EPYC).", "r²SCAN single point, 5 runs (9 atoms): from 9 s (200 k-points, light settings) to 23 s (200 k-points, spin-polarised, light settings) on 4 vCPUs (AMD EPYC), summing to 89 s.", "r²SCAN relaxation (9 atoms, 225 k-points, 5 steps): 19 s on 4 vCPUs (AMD EPYC).", "r²SCAN single point with band energies (9 atoms, 324 k-points, bands at 116 k-points): 9 s on 16 vCPUs (AMD EPYC).", "r²SCAN single point with density of states (9 atoms, 112 k-points, 896-point k-mesh for the density of states): 19 s on 4 vCPUs (AMD EPYC).", "r²SCAN+SOC single point with density of states (9 atoms, 112 k-points, 896-point k-mesh for the density of states): 19 s on 16 vCPUs (AMD EPYC).", "Together these used 17 vCPU-minutes."]}}